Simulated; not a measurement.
{"formula": "Mg2Ga5", "space_group": "I4/mmm", "property": "Bader charges", "method": {"name": "r²SCAN, with Bader's analysis of the density", "program": "our DFT code", "known_error": "In our tests on over 100 crystals, our DFT code's and VASP's mean charges of an element differed by 0.01 e in the median, and by about 0.3 e at most, in perchlorates, where our DFT code's match a calculation with all the electrons."}, "notes": ["Sites are numbered by element in the order of the structure's list, and are given only where an element's atoms differ by 0.05 e or more.", "A Bader charge is not an oxidation state: in a salt it's usually smaller, and in an alloy it also counts how the atoms share the space.", "Our own script averages the atoms' charges, and gives any maximum of the density on a bond between two like atoms of a non-metal or metalloid to those atoms.", "Electrons between the atoms, as in an electride, count as an atom's unless the density has a maximum there."], "structure": {"cell": {"a": 8.568, "c": 7.067}, "sites": [["Mg", "8h", 0.2008, 0.2008, 0], ["Ga", "4e", 0, 0, 0.2055], ["Ga", "16n", 0, 0.2985, 0.3181]], "relaxed_in": "r²SCAN", "starting_structure": "a calculated one from the Materials Project"}, "values": {"mean_charges_e": {"Mg": 1.58, "Ga": -0.63}, "charges_of_unlike_sites_e": {"Ga1": -0.83, "Ga2": -0.58}, "mean_basin_volumes_Å3": {"Mg": 6.4, "Ga": 23.4}}, "ground_state": {"method": "r²SCAN", "program": "our DFT code", "energy_above_hull_meV_per_atom": 0, "magnetic_order": "none"}, "run_times": {"this_property": ["Our DFT code, r²SCAN single point with Bader charges (14 atoms, 7×7×7 k-mesh): 29 s on 4 vCPUs (AMD EPYC)."]}}